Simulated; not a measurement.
{"formula": "RbTbSe2", "space_group": "R-3m", "property": "an insulator's quasiparticle gap, as photoemission measures it", "method": {"name": "a repeat of G₀W₀, starting from the crystal as relaxed in r²SCAN+rVV10", "program": "Our DFT code for the ground state", "settings": {"start": "r²SCAN"}, "as_run": ["VASP couldn't repeat G₀W₀ from r²SCAN. VASP has no PAW file for GW of Tb."], "the_first_calculation_in_general": "One step of many-body perturbation theory corrects a starting functional's band edges for screened exchange and correlation. Excitons, phonons and spin–orbit coupling, which usually lower absorption edges, are left out. Started from r²SCAN it averaged 0.1 eV above 24 simple solids' measured gaps, and started from HSE06 0.3, scattering by 0.2. From r²SCAN, shallow filled d levels left gaps too narrow, by 1.4 eV in CuCl and 0.5 in ZnO, probably partly because our basis is incomplete. Our DFT code calculates the quasiparticle levels. Our own scripts extrapolate them in plane waves and k-points, interpolate the corrections onto the crystal's denser bands, and for heavy atoms may estimate spin–orbit coupling from its effect in r²SCAN.", "caveats": ["Our PAW files hold the 4f electrons of Tb in the core, as those of a trivalent ion, so its 4f moments and levels are left out unless a method treats that shell by name."]}, "structure": {"cell": {"a": 4.207, "c": 23.691}, "sites": [["Rb", "3a", 0, 0, 0], ["Tb", "3b", 0, 0, 0.5], ["Se", "6c", 0, 0, 0.2327]], "relaxed_in": "r²SCAN+rVV10", "starting_structure": "a measured one from the Crystallography Open Database"}, "values": {}, "notes_on_the_results": {"notes": ["VASP couldn't repeat G₀W₀ from r²SCAN. VASP has no PAW file for GW of Tb."]}}